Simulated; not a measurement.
{"material": "amorphous SiO₂/largely crystalline HfO₂ with an oxide layer of 50% Tb and 50% Ti", "family": "dipole layers between amorphous silica and largely crystalline hafnia", "design": {"dopant": "Tb", "codopant": "Ti", "share": 50}, "added_cations_1e14_per_cm2": {"Tb": 3.63, "Ti": 3.63}, "method": "Learned potentials made this structure. NEP89 quenched the two films, and PET-MAD relaxed them, and then, with every mass set to 25 u, melted the middle of the stack at 5000 K, held it at 3200 K for 4.5 ps, cooled it to 1400 K in 9 ps and then to 100 K, and relaxed it. r²SCAN in our DFT code at 500 eV (PAW, Γ point, dipole correction) then relaxed it for up to 12 steps, towards 0.12 eV/Å. Atoms tagged 0 stayed where the potentials put them, and those tagged 2 moved as one body. The undoped stacks' and crystalline oxides' values were calculated beforehand in our DFT code, with the same PAW files. A threshold shift is the vacuum step of a blank, which is the same stack with a layer of HfO₂, less this stack's. The learned potential is poor for open 4f shells, so it melted Y in place of Tb, and only the DFT relaxation tells the two apart. There Tb is trivalent, with its 4f electrons held in the core, so their levels are left out of the gap.", "check_against_measurements": "This method missed its check: for six elements, differences between mean shifts were 0.32 V off, where 0.25 was allowed and predicting no change gives 0.44. That supports a large change's direction, and not its size. The other quantities are unchecked. No measured shift was compared for Tb. Measured with Ti alone, in other stacks: about +0.25 V for 1 nm of its oxide (Maeng et al., Applied Physics Letters 96, 082905, 2010).", "limits": "There is no silicon channel, gate metal or fixed charge, and the layer was put at the interface by hand. The potentials have no explicit long-range electrostatics. PET-MAD's energies favour large dipoles more than r²SCAN's do, so it probably exaggerates differences between layers. The slab's free faces can set its gap. The melt's height is fixed by an assumed volume for each oxide, which the added thickness mostly repeats.", "note": "This is one small glass. Its step scatters from glass to glass by 0.6 to 1.2 V, depending on the layer, so only the mean of many is a prediction. A state's shares are as our DFT code divides it among the atoms, and another division would give other shares.", "caution": "Some of these results are doubtful; see the notes after them.", "zero_of_the_shifts": "The blank only adds HfO₂ to HfO₂, which should shift nothing, yet its vacuum step lies 0.26 ± 0.05 V from that of the stack with no layer, for an unknown cause. So the zero of these shifts is unsure by about that much, and those from the blank were mostly more negative than the measured ones. This layer's mean shift is negative from the blank and positive from the stack with no layer, so the calculation doesn't show which way it moves a threshold.", "threshold_shift_of_all_cells_V": {"mean": -0.234, "standard_error": 0.068, "cells": 128, "mean_from_the_stack_with_no_layer": 0.031}, "r2SCAN": {"vacuum_step_hafnia_less_silica_eV": -1.599, "slab_gap_eV": 2.832, "highest_filled_state_shares": {"O": 0.95, "Si": 0.0, "Hf": 0.05, "Ti": 0.0, "Tb": 0.0}, "lowest_empty_state_shares": {"O": 0.18, "Si": 0.0, "Hf": 0.02, "Ti": 0.79, "Tb": 0.01}, "threshold_shift_V": -0.061, "largest_force_left_eV_per_angstrom": 0.075, "dopants": {"Tb": {"effective_coordination_number": 5.62, "oxygen_bond_angstrom": 2.285, "share_of_its_oxygens_on_Si": 0.27, "share_of_its_oxygens_on_Hf": 0.82}, "Ti": {"effective_coordination_number": 4.68, "oxygen_bond_angstrom": 1.912, "share_of_its_oxygens_on_Si": 0.15, "share_of_its_oxygens_on_Hf": 0.85}}, "Si_O_Si_bridges": 43, "oxygens_on_one_Si": 10, "O_O_bonds": 0}, "structure_from_the_learned_potentials": {"cell_angstrom": [10.5, 10.5, 29.0], "elements": "O O O O O O Si O O O O Si O Si O O O O O O Si Si O O O Si O O Si Si O O Si O O O Si Si O O O Si O Si O Si O O O O O Si Si Si O O Si Si O Si O Si O Si O O O Si O O O Si O Hf Hf O O Hf O Hf Hf O O Hf O O Hf O O O O O Hf Hf Hf O O O O O O Hf O Hf O O O Hf O Hf O Hf Hf Hf O O Hf O O O O O O Hf O O O O O O O O Hf O O O Hf Hf O O Hf Hf O O Ti O Tb O O Tb O O Tb Ti O O O O Ti O O O O O Tb Ti", "tags": "0111001010010010101010111001010000101100101101000110011100100100110111011222112211222222211111112221222212221112211111212111122211211221212221111111111111111111111111", "positions_angstrom": [[5.513, 0.102, 5.483], [9.504, 0.656, 9.652], [0.894, 4.272, 17.837], [6.109, 7.068, 10.474], [1.048, 9.253, 6.246], [4.401, 6.578, 8.371], [4.314, 3.468, 9.629], [0.268, 1.223, 5.442], [7.831, 2.214, 14.424], [9.171, 1.807, 7.428], [7.974, 6.078, 5.314], [4.259, 1.601, 16.08], [6.774, 4.021, 6.292], [9.333, 6.546, 8.055], [9.022, 4.214, 16.285], [2.059, 8.61, 8.56], [8.789, 9.097, 10.862], [5.366, 3.629, 8.373], [9.494, 6.814, 9.617], [2.837, 3.448, 8.933], [5.084, 7.661, 9.39], [8.251, 4.642, 6.092], [4.196, 4.668, 10.806], [4.961, 6.578, 13.874], [1.986, 0.006, 14.725], [6.03, 10.327, 8.497], [4.247, 4.987, 6.329], [6.748, 0.112, 9.916], [10.263, 1.562, 8.58], [2.344, 8.886, 10.103], [8.074, 7.434, 7.5], [4.642, 2.486, 6.074], [9.298, 1.867, 5.808], [9.106, 3.44, 5.37], [6.174, 7.289, 16.874], [2.879, 0.58, 5.982], [8.27, 0.114, 10.552], [2.584, 3.648, 14.592], [4.71, 0.629, 7.956], [7.489, 8.835, 5.387], [3.606, 0.888, 12.735], [4.408, 0.924, 6.366], [0.938, 8.356, 10.823], [3.183, 1.25, 11.217], [7.22, 0.104, 7.443], [2.901, 5.094, 11.77], [5.75, 8.758, 8.26], [9.016, 5.047, 7.481], [2.831, 7.26, 6.426], [1.943, 2.298, 11.164], [2.585, 10.434, 10.493], [1.318, 0.357, 6.362], [1.547, 7.996, 7.152], [1.587, 3.391, 10.01], [2.989, 4.263, 13.153], [1.582, 4.805, 10.843], [7.268, 7.373, 6.067], [4.265, 6.544, 6.749], [8.11, 1.081, 11.817], [5.257, 3.793, 6.761], [1.049, 0.831, 7.899], [3.512, 7.312, 13.648], [5.643, 7.14, 6.107], [7.098, 10.354, 5.831], [4.422, 2.041, 10.459], [3.832, 8.254, 10.293], [0.276, 7.023, 7.435], [3.405, 10.371, 13.996], [2.866, 6.634, 12.294], [0.232, 2.972, 9.261], [8.124, 0.929, 5.17], [9.865, 7.876, 10.784], [5.476, 2.123, 19.208], [0.463, 1.892, 23.4], [0.464, 7.147, 23.398], [5.716, 3.045, 23.821], [10.093, 8.979, 14.354], [7.314, 6.066, 19.838], [9.218, 8.296, 23.823], [9.215, 9.732, 22.294], [0.558, 0.695, 19.718], [2.3, 9.927, 20.11], [2.209, 8.294, 23.824], [7.463, 7.148, 23.403], [7.463, 0.643, 21.813], [3.963, 0.642, 21.811], [2.214, 4.481, 22.301], [5.714, 8.296, 23.83], [9.214, 5.854, 23.771], [9.573, 6.56, 17.251], [5.476, 7.211, 19.729], [0.905, 10.221, 17.964], [0.395, 10.064, 15.821], [9.678, 7.153, 13.966], [9.653, 8.419, 18.3], [9.072, 9.517, 16.774], [7.467, 3.369, 22.006], [3.964, 5.894, 21.816], [0.467, 5.885, 21.818], [6.854, 10.297, 17.867], [0.465, 3.36, 22.009], [3.963, 7.145, 23.402], [5.711, 0.605, 23.768], [2.213, 9.73, 22.293], [5.772, 2.023, 16.504], [0.464, 8.609, 22.0], [2.216, 5.852, 23.772], [5.715, 4.485, 22.297], [2.444, 4.561, 20.037], [3.98, 0.646, 19.486], [2.738, 7.106, 15.059], [5.713, 9.733, 22.299], [9.218, 4.483, 22.3], [7.653, 5.868, 16.338], [7.403, 4.891, 18.207], [9.041, 4.858, 20.098], [4.041, 5.77, 19.671], [7.86, 6.502, 14.408], [2.212, 3.042, 23.829], [1.184, 2.924, 14.542], [3.964, 3.368, 22.012], [2.244, 2.001, 19.616], [0.275, 5.763, 14.811], [5.872, 8.684, 18.376], [7.867, 7.818, 19.017], [9.213, 0.602, 23.767], [3.965, 8.616, 22.014], [0.463, 0.636, 21.815], [9.812, 2.179, 19.336], [9.368, 9.968, 19.954], [7.463, 5.895, 21.819], [4.479, 0.207, 15.223], [9.758, 3.118, 14.793], [9.214, 3.044, 23.826], [5.712, 5.854, 23.771], [3.087, 6.841, 18.03], [7.464, 1.899, 23.396], [1.149, 6.128, 16.51], [7.463, 8.616, 22.012], [2.212, 0.6, 23.765], [3.963, 1.895, 23.397], [9.356, 3.872, 18.38], [3.979, 9.494, 18.202], [0.866, 7.81, 19.313], [6.056, 3.323, 17.843], [6.099, 4.619, 16.162], [4.421, 6.014, 16.156], [3.378, 1.699, 17.454], [7.772, 2.46, 17.918], [6.528, 6.096, 12.342], [5.732, 4.73, 20.197], [2.597, 4.702, 15.857], [7.748, 0.838, 16.18], [2.476, 3.473, 18.522], [1.083, 8.178, 16.772], [3.686, 8.9, 13.375], [6.699, 4.016, 12.17], [3.786, 2.65, 14.964], [7.818, 2.712, 12.654], [9.358, 3.592, 12.9], [9.478, 6.955, 12.065], [5.66, 10.029, 20.15], [9.89, 1.337, 15.806], [4.182, 4.358, 18.104], [7.471, 0.956, 19.612], [2.128, 8.611, 18.402]]}, "structure_after_r2SCAN": {"cell_angstrom": [10.5, 10.5, 29.0], "elements": "O O O O O O Si O O O O Si O Si O O O O O O Si Si O O O Si O O Si Si O O Si O O O Si Si O O O Si O Si O Si O O O O O Si Si Si O O Si Si O Si O Si O Si O O O Si O O O Si O Hf Hf O O Hf O Hf Hf O O Hf O O Hf O O O O O Hf Hf Hf O O O O O O Hf O Hf O O O Hf O Hf O Hf Hf Hf O O Hf O O O O O O Hf O O O O O O O O Hf O O O Hf Hf O O Hf Hf O O Ti O Tb O O Tb O O Tb Ti O O O O Ti O O O O O Tb Ti", "tags": "0111001010010010101010111001010000101100101101000110011100100100110111011222112211222222211111112221222212221112211111212111122211211221212221111111111111111111111111", "positions_angstrom": [[5.513, 0.102, 5.483], [9.507, 0.621, 9.62], [1.415, 4.077, 17.782], [6.19, 7.059, 10.423], [1.048, 9.253, 6.246], [4.401, 6.578, 8.371], [4.331, 3.418, 9.597], [0.268, 1.223, 5.442], [8.252, 2.178, 14.376], [9.171, 1.807, 7.428], [7.974, 6.078, 5.314], [4.764, 1.454, 15.939], [6.774, 4.021, 6.292], [9.333, 6.546, 8.055], [9.579, 4.041, 16.194], [2.059, 8.61, 8.56], [8.817, 9.07, 10.854], [5.366, 3.629, 8.373], [9.499, 6.789, 9.613], [2.837, 3.448, 8.933], [5.12, 7.641, 9.381], [8.251, 4.642, 6.092], [4.319, 4.596, 10.756], [5.387, 6.464, 13.756], [2.457, -0.185, 14.707], [6.03, 10.327, 8.497], [4.247, 4.987, 6.329], [6.765, 0.085, 9.918], [10.263, 1.562, 8.58], [2.379, 8.832, 10.1], [8.074, 7.434, 7.5], [4.642, 2.486, 6.074], [9.298, 1.867, 5.808], [9.106, 3.44, 5.37], [6.685, 7.072, 16.814], [2.879, 0.58, 5.982], [8.29, 0.088, 10.534], [3.028, 3.476, 14.556], [4.71, 0.629, 7.956], [7.489, 8.835, 5.387], [3.836, 0.762, 12.633], [4.408, 0.924, 6.366], [0.977, 8.276, 10.84], [3.271, 1.173, 11.177], [7.22, 0.104, 7.443], [3.095, 5.007, 11.776], [5.75, 8.758, 8.26], [9.016, 5.047, 7.481], [2.831, 7.26, 6.426], [2.031, 2.224, 11.183], [2.6, 10.376, 10.488], [1.318, 0.357, 6.362], [1.547, 7.996, 7.152], [1.633, 3.344, 10.064], [3.302, 4.147, 13.123], [1.702, 4.736, 10.943], [7.268, 7.373, 6.067], [4.265, 6.544, 6.749], [8.178, 1.036, 11.815], [5.257, 3.793, 6.761], [1.049, 0.831, 7.899], [3.923, 7.177, 13.593], [5.643, 7.14, 6.107], [7.098, 10.354, 5.831], [4.464, 1.971, 10.375], [3.861, 8.204, 10.295], [0.276, 7.023, 7.435], [3.822, 10.229, 13.888], [3.098, 6.537, 12.322], [0.257, 2.935, 9.33], [8.124, 0.929, 5.17], [9.89, 7.858, 10.759], [6.018, 1.917, 19.071], [1.036, 1.693, 23.294], [1.037, 6.948, 23.292], [6.289, 2.846, 23.716], [10.619, 8.73, 14.274], [7.868, 5.853, 19.747], [9.79, 8.097, 23.717], [9.788, 9.532, 22.188], [1.115, 0.508, 19.621], [2.857, 9.738, 19.992], [2.782, 8.095, 23.718], [8.036, 6.949, 23.297], [8.036, 0.443, 21.708], [4.536, 0.443, 21.705], [2.787, 4.282, 22.195], [6.287, 8.097, 23.725], [9.787, 5.655, 23.666], [10.109, 6.351, 17.204], [6.038, 7.004, 19.66], [1.404, 10.041, 17.866], [0.862, 9.864, 15.757], [10.166, 6.946, 13.831], [10.197, 8.238, 18.237], [9.572, 9.288, 16.695], [8.04, 3.17, 21.901], [4.537, 5.694, 21.71], [1.04, 5.686, 21.713], [7.369, 10.089, 17.759], [1.038, 3.16, 21.903], [4.536, 6.945, 23.297], [6.284, 0.405, 23.662], [2.786, 9.53, 22.187], [6.277, 1.835, 16.381], [1.037, 8.41, 21.894], [2.79, 5.653, 23.667], [6.288, 4.286, 22.191], [3.017, 4.356, 19.935], [4.545, 0.452, 19.37], [3.207, 6.927, 15.026], [6.286, 9.534, 22.193], [9.79, 4.284, 22.194], [8.2, 5.697, 16.293], [7.95, 4.671, 18.129], [9.596, 4.639, 20.001], [4.61, 5.569, 19.569], [8.378, 6.42, 14.423], [2.785, 2.842, 23.723], [1.665, 2.687, 14.554], [4.537, 3.168, 21.906], [2.796, 1.808, 19.494], [0.769, 5.57, 14.692], [6.41, 8.476, 18.301], [8.411, 7.615, 18.934], [9.786, 0.403, 23.661], [4.538, 8.417, 21.908], [1.036, 0.436, 21.709], [10.338, 1.956, 19.217], [9.93, 9.757, 19.865], [8.036, 5.696, 21.713], [4.965, 0.092, 15.034], [10.229, 2.934, 14.681], [9.787, 2.845, 23.72], [6.285, 5.655, 23.665], [3.646, 6.661, 17.953], [8.037, 1.699, 23.29], [1.627, 5.945, 16.407], [8.036, 8.417, 21.906], [2.785, 0.4, 23.659], [4.536, 1.695, 23.291], [9.899, 3.665, 18.278], [4.533, 9.308, 18.095], [1.42, 7.618, 19.232], [6.615, 3.142, 17.699], [6.66, 4.425, 16.078], [4.938, 5.816, 16.054], [3.891, 1.504, 17.314], [8.312, 2.25, 17.756], [7.024, 6.179, 12.22], [6.293, 4.526, 20.099], [3.065, 4.506, 15.837], [8.199, 0.615, 16.021], [3.017, 3.29, 18.407], [1.582, 7.986, 16.714], [4.112, 8.758, 13.292], [7.118, 4.077, 12.17], [4.308, 2.548, 14.856], [8.171, 2.711, 12.626], [9.81, 3.442, 12.798], [9.459, 6.908, 12.013], [6.221, 9.835, 20.049], [10.327, 1.104, 15.622], [4.738, 4.172, 17.992], [8.035, 0.762, 19.487], [2.675, 8.408, 18.304]]}, "notes_on_the_results": {"known_limit": "Where our DFT code holds a lanthanide's 4f shell in the core, it uses pslibrary's PAW files with an added f projector. That projector was set by agreement with VASP, so a repeat in VASP isn't wholly independent. "}, "run_times": ["melt and quench of 2 cells with the learned potential PET-MAD, 64 runs (166 atoms): 2,041 to 7,983 s each on 4 vCPUs (AMD EPYC, Intel Xeon).", "r²SCAN relaxation in our DFT code, 128 runs (166 atoms): 125 to 1,268 s each on 16 vCPUs (AMD EPYC, Intel Xeon).", "HSE06 single point in our DFT code, 4 runs (166 atoms): 578 to 921 s each on 16 vCPUs (AMD EPYC, Intel Xeon)."]}